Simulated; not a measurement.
{"formula": "PdCl2", "space_group": "P2_1/c", "property": "Seebeck coefficient against doping and temperature", "of": {"carriers": "electrons"}, "method": {"name": "Boltzmann equation at a constant relaxation time, on r²SCAN's bands with spin–orbit coupling and without rVV10", "program": "The DFT code and BoltzTraP2 26.3.1", "known_error": "In our tests on 18 doped crystals with gaps under 1 eV in r²SCAN, it missed 76 measured coefficients by 24 μV/K in the median, and nine in ten by under 100."}, "notes": ["BoltzTraP2 interpolated the bands from 362 k-points that symmetry leaves distinct, and misses further points near the edges by about 1 meV.", "Each mass is that of one parabolic band with as many electrons and the same conductivity or Seebeck coefficient. Those are of the electrons alone, and count the undoped crystal's own among them.", "The values without an axis are for grains of all orientations side by side. In so low a symmetry the axes are the conductivity's principal ones, which are found anew at each doping and temperature.", "While one sign of carrier conducts, the coefficient depends on how the relaxation time changes with energy, and not on its length. The second set of values has scattering in proportion to the density of states, which in doped crystals missed measurements by more, nearly always falling short, and sometimes had the wrong sign.", "The highest power factor is sought among the dopings of 10¹⁷ to 10²¹ per cm³ that give the coefficient the carriers' own sign, and leave the Fermi level within 0.5 eV of the gap.", "Doping only moves the Fermi level in the static crystal's bands, which is crude at 10²¹ per cm³. Phonon drag and polarons are left out, and whether the crystal can be so doped or so heated isn't calculated."], "caution": "Some of these results are doubtful; see the notes after them.", "values": {"net_doping_per_cm3": [1e+18, 1e+19, 1e+20, 1e+21], "seebeck_coefficient_microvolt_per_K": {"300 K": [-516, -320, -143, -45], "600 K": [-609, -416, -226, -85], "900 K": [-352, -451, -283, -119]}, "seebeck_coefficient_with_scattering_by_density_of_states_microvolt_per_K": {"300 K": [-456, -262, -94, -15], "600 K": [-546, -351, -164, -32], "900 K": [-411, -393, -213, -54]}, "seebeck_coefficient_by_axis_microvolt_per_K": {"best conducting": {"300 K": [-516, -320, -142, -46], "600 K": [-610, -416, -226, -87], "900 K": [-401, -457, -284, -122]}, "second": {"300 K": [-517, -321, -144, -43], "600 K": [-610, -415, -225, -82], "900 K": [-434, -456, -279, -114]}, "third": {"300 K": [-515, -319, -144, -44], "600 K": [-605, -419, -229, -85], "900 K": [-156, -428, -285, -121]}}, "conductivity_over_relaxation_time_1e18_per_ohm_m_s": {"300 K": [0.039, 0.39, 3.7, 26], "600 K": [0.034, 0.34, 3.2, 25], "900 K": [0.1, 0.31, 2.8, 23]}, "conductivity_over_relaxation_time_by_axis_1e18_per_ohm_m_s": {"best conducting": {"300 K": [0.062, 0.61, 5.8, 41], "600 K": [0.054, 0.53, 5.1, 40], "900 K": [0.16, 0.49, 4.5, 36]}, "second": {"300 K": [0.033, 0.33, 3.1, 22], "600 K": [0.029, 0.29, 2.8, 21], "900 K": [0.082, 0.26, 2.4, 19]}, "third": {"300 K": [0.022, 0.22, 2.1, 16], "600 K": [0.02, 0.19, 1.9, 15], "900 K": [0.074, 0.18, 1.6, 14]}}, "undoped_seebeck_coefficient_microvolt_per_K": {"600 K": -334, "900 K": -280}, "undoped_seebeck_coefficient_with_scattering_by_density_of_states_microvolt_per_K": {"600 K": -485, "900 K": -383}, "undoped_seebeck_coefficient_by_axis_microvolt_per_K": {"best conducting": {"600 K": -454, "900 K": -343}, "second": {"600 K": 14, "900 K": -389}, "third": {"600 K": -468, "900 K": -47}}, "undoped_conductivity_over_relaxation_time_1e18_per_ohm_m_s": {"600 K": 0.0038, "900 K": 0.092}, "undoped_conductivity_over_relaxation_time_by_axis_1e18_per_ohm_m_s": {"best conducting": {"600 K": 0.0054, "900 K": 0.14}, "second": {"600 K": 0.003, "900 K": 0.07}, "third": {"600 K": 0.0029, "900 K": 0.07}}, "undoped_carriers_of_each_sign_per_cm3": {"600 K": 7.9e+16, "900 K": 2.4e+18}, "fermi_level_above_the_conduction_band_bottom_eV": {"300 K": [-0.09, -0.03, 0.05, 0.24], "600 K": [-0.24, -0.12, 0.01, 0.23], "900 K": [-0.34, -0.24, -0.05, 0.2]}, "conductivity_mass_in_electron_masses": {"300 K": [0.72, 0.73, 0.77, 1.1], "600 K": [0.83, 0.84, 0.87, 1.1], "900 K": [0.97, 0.97, 1.0, 1.2]}, "seebeck_mass_in_electron_masses": {"300 K": [1.2, 1.2, 1.2, 1.5], "600 K": [1.3, 1.3, 1.3, 1.5], "900 K": [1.4, 1.4, 1.4, 1.5]}, "highest_power_factor_over_relaxation_time_1e10_W_per_m_K2_s": {"300 K": 7.5, "600 K": 20, "900 K": 34}, "doping_at_that_power_factor_per_cm3": {"300 K": 1e+20, "600 K": 4e+20, "900 K": 6e+20}, "seebeck_coefficient_at_that_power_factor_microvolt_per_K": {"300 K": -138, "600 K": -136, "900 K": -147}, "gap_of_these_bands_eV": 0.78}, "structure": {"cell": {"a": 5.518, "b": 3.83, "c": 6.456, "beta": 107.63}, "sites": [["Pd", "2a", 0, 0, 0], ["Cl", "4e", 0.2575, 0.243, 0.8145]], "relaxed_in": "r²SCAN+rVV10", "starting_structure": "a calculated one from the Materials Project"}, "ground_state": {"method": "r²SCAN+rVV10", "program": "dft", "energy_above_hull_meV_per_atom": 0, "magnetic_order": "none"}, "notes_on_the_results": {"notes": ["The undoped crystal's own electrons and holes change the coefficient by 10 μV/K or more up to 10¹⁹ per cm³ at 900 K, and the second set's often at heavier doping and lower temperature too. Those values hang on the gap, and on giving electrons and holes the same relaxation time. r²SCAN usually makes a gap too narrow. HSE06 gives these bands a gap of 2.08 eV.", "The bands have a gap of 0.78 eV, against a gap of 0.79 eV without spin–orbit coupling.", "Within 0.3 eV of their bottom, the conduction bands have minima at a point near k = (0.36, 0, −0.38) (2 valleys). Here k is in the reciprocal axes of the conventional cell. Valleys with a barrier of under 15 meV between them count as one.", "The undoped values hang on the gap, and the coefficient above all on the assumption that electrons and holes have the same relaxation time. At 600 K they hold only for a perfect crystal, since a real one's defects can outnumber so few carriers. At 300 K the gap is too wide for the sums to give them.", "The remaining notes are on the crystal's structure and ground state.", "In our tests on compounds of Rh, Ir, Pd, Pt or Au with oxygen or a halogen, so narrow a gap in r²SCAN+rVV10 was typically 45 to 65% narrower than HSE06's, which may itself be too wide."]}, "run_times": {"this_property": ["r²SCAN single point, 2 runs (6 atoms): 5 s (72 k-points) and 10 s (294 k-points) on 4 vCPUs (AMD EPYC).", "r²SCAN single point with band energies (6 atoms, 160 k-points, bands at 274 k-points): 7 s on 16 vCPUs (AMD EPYC).", "r²SCAN single point with band energies, 2 runs (6 atoms, 160 k-points): 9 s (bands at 22 k-points) and 10 s (bands at 38 k-points) on 4 vCPUs (AMD EPYC).", "r²SCAN+SOC single point with band energies, 4 runs (6 atoms, 144 k-points): from 4 s (bands at 5 k-points) to 17 s (bands at 88 k-points) on 16 vCPUs, summing to 44 s.", "BoltzTraP2, band interpolation and Boltzmann transport (6 atoms, 8 bands, 362 irreducible k-points): 31 s on 4 vCPUs (AMD EPYC).", "BoltzTraP2, band interpolation and search for valleys (6 atoms, 8 bands, 362 irreducible k-points): 23 s on 4 vCPUs (AMD EPYC).", "Together these used 19 vCPU-minutes."]}}